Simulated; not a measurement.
{"material": "P-3m1 PtSe₂(0001) on P-3m1 SrMg₂As₂(0001)", "family": "metals on semiconductors and insulators", "design": {"substrate": "SrMg2As2", "film": "PtSe2", "fit": 1}, "method": "One abrupt interface between two stoichiometric slabs in vacuum, at 0 K, with the film strained to the substrate. Indices are on the axes of each space group's standard setting. Each crystal was relaxed beforehand in r²SCAN+rVV10 in VASP. The learned potential PET-MAD ranked its faces and endings, and with D3 chose the arrangement, and but for magnetic metals and some other magnets set the film's thinning and inner displacements and each slab's far face, which DFT holds as they are. r²SCAN+rVV10 in our DFT code (PAW, 480 eV, dipole correction) relaxed up to 6 Å on each side of the interface, and the same atoms of each slab alone, for up to three pairs of endings. The values are those of the pair with the highest work of separation less the cost of its two cuts, which is the potential's less what the bare slabs gain in DFT. Band edges are those of the unstrained bulk crystals in HSE06, plus any spin–orbit shift from r²SCAN in VASP, lined up by the atoms' potentials in each slab's middle, and followed to the interface along any field there.", "check_against_measurements": {"summary": "The barriers were compared with published measurements on 249 pairs, whatever face was measured and with a pair's two barriers related by its measured gap, and were 0.45 eV off for electrons and 0.53 for holes (root mean square), with the largest misses on wide gaps. Their differences between two substrates under one metal beat predicting none, though for electrons only narrowly without the gaps of over 5 eV, but those between two metals on one substrate didn't: they were 0.44 eV off against 0.38, though 70% of those measured at 0.2 eV or more had the right sign. The works were compared with those of 62 pairs, mostly from liquid drops on ceramics or glass and then raised by 28% (the median by which the solid metals' calculated surface energies exceed their liquids' measured surface tensions), and were 0.76 J/m² too high on average, most of all on nitrides, SiC and diamond, and their differences were worse than predicting none (1.04 against 0.54 J/m²). The dipole is unchecked. Where two metals' barriers were calculated to differ by 0.65 eV or more, the measured difference was typically a third of that, so a ranking of metals is the calculation's, and may not hold in real contacts. The 25 electron barriers that were calculated at 0.6 eV or less, with 1.5 eV or more for holes, were 0.5 eV too low on average. About a fifth of the library was added after this comparison: most of its magnets, ordered alloys and semimetals, every crystal of over 24 atoms, and those with Pr, Nd or a noble gas. Eleven electron barriers with those metals, seven of them Cr's, were then 0.77 eV off, or 0.43 without Cr on BN, which was 2.2 eV too low. Three more were stopped unfinished.", "properties": {"electron barrier": {"bar": "missed, with an error in a change of substrate of 0.63 eV, against a bar of 0.40 and 1.31 for predicting no change", "least_change_taken_as_resolved": "0.65 eV"}, "hole barrier": {"bar": "missed, with an error in a change of substrate of 0.80 eV, against a bar of 0.40 and 1.71 for predicting no change", "least_change_taken_as_resolved": "0.8 eV"}}, "failed": {"a barrier's change between two metals on one substrate": "an error of 0.44 eV, against a bar of 0.40 and 0.38 for predicting no change", "work of separation": "an error in a change of 1.04 J/m², against a bar of 0.45 and 0.54 for predicting no change"}}, "known_limit": "Against measurements of liquid metals on crystals with a gap, this method's works of separation did worse than predicting no change. They are those of ideal, clean faces, and can be many times the measured ones, above all on diamond, SiC and nitrides.", "warnings": ["Nothing tests how far the two crystals would react in time, or whether this interface could be grown. Other faces, endings or oxygen contents can give very different values."], "caution": "Some of these results are doubtful; see the notes after them.", "substrate": {"formula": "SrMg2As2", "space_group": "P-3m1", "lattice_lengths_A": [4.402, 4.402, 7.389], "face": "(0001)", "cells_in_the_ending": 1, "outer_planes_before_relaxing": "Mg, As at 0.8 Å, Sr at 2.7 Å", "on_the_relaxed_bare_face": "each element's outermost atom lies at a depth of 0.0 Å for Mg, 0.6 Å for As and 2.6 Å for Sr", "hse06_gap_eV": 1.86, "r2scan_rvv10_gap_without_spin_orbit_coupling_eV": 1.7, "spin_orbit_coupling_included": true, "bare_ionisation_energy_eV": 4.18, "bare_electron_affinity_eV": 2.33}, "film": {"formula": "PtSe2", "space_group": "P-3m1", "lattice_lengths_A": [3.73, 3.73, 5.346], "face": "(0001)", "cells_in_the_ending": 1, "outer_planes_before_relaxing": "Se, Pt at 1.3 Å, Se at 2.6 Å", "on_the_relaxed_bare_face": "each element's outermost atom lies at a depth of 0.0 Å for Se and 1.3 Å for Pt", "note": "The lattice lengths are the unstrained crystal's, and the bare levels the strained film's.", "bare_work_function_eV": 4.99}, "fit": "4 cells of PtSe₂(0001) on 3 of SrMg₂As₂(0001), with [2-1-10] along [1-100], in 50.3 Å² and 81 atoms; the film is strained by +2.2% and +2.2% in the plane and −3.2% along its normal", "values": {"electron_barrier_eV": 1.7, "hole_barrier_eV": 0.16, "work_of_separation_J_per_m2": 0.54, "shortest_distance_across_A": 2.8, "interface_dipole_eV": 0.97}, "standard_errors": {"electron_barrier_eV": 0.2, "hole_barrier_eV": 0.2, "interface_dipole_eV": 0.2}, "definitions": {"electron_barrier_eV": "The substrate's conduction edge less the Fermi level.", "hole_barrier_eV": "The Fermi level less the substrate's valence edge.", "work_of_separation_J_per_m2": "The energy to part the interface into two relaxed slabs, with the film still strained.", "shortest_distance_across_A": "The shortest distance between an atom of the substrate and one of the film.", "interface_dipole_eV": "How far joining raises the film's levels against the substrate's, from where a common vacuum level puts them.", "standard_errors": "Rough allowances for tied endings, a field in a slab, charge in r²SCAN's bands or a semimetal's gap on the k-mesh. They aren't statistical, and leave out the method's own error."}, "search": ["the learned potential PET-MAD, with D3's dispersion, relaxed 32 placings, and has a work of separation of 0.68 J/m² for this one", "SrMg₂As₂ ends, before relaxing and in one cell of its face, in Mg, As at 0.8 Å, Sr at 2.7 Å", "PtSe₂ ends, before relaxing and in one cell of its face, in Se, Pt at 1.3 Å, Se at 2.6 Å"], "other_endings": [], "bonding": "shortest distance across 2.80 Å (Se–Mg, the film's atom first); contacts within 1.17 times their covalent radii and 0.7 Å of both atoms' shortest: Se–Mg 6.0 per nm² at 2.80–2.81 Å", "structure": {"cell_A": [[0.0, 7.624, 0.0], [-6.603, -3.812, 0.0], [0.0, 0.0, 50.4]], "symbols": "Mg As Sr As Mg Mg As Sr As Mg Mg As Sr As Mg Mg As Sr As Mg Mg As Sr As Mg Mg As Sr As Mg Mg As Sr As Mg Mg As Sr As Mg Mg As Sr As Mg Se Pt Se Se Pt Se Se Pt Se Se Pt Se Se Pt Se Se Pt Se Se Pt Se Se Pt Se Se Pt Se Se Pt Se Se Pt Se Se Pt Se", "substrate_atoms": 45, "positions_from_the_learned_potential_A": [[-2.21, 1.27, 7.5], [-4.4, 2.54, 8.08], [-4.4, 0.0, 10.09], [-2.2, 1.27, 12.01], [-4.4, 2.54, 12.82], [-2.2, 1.27, 14.72], [-4.4, 2.54, 15.52], [-4.4, 0.0, 17.46], [-2.2, 1.27, 19.4], [-4.4, 2.54, 20.21], [-2.2, 1.27, 22.1], [-4.4, 2.54, 22.89], [-4.4, -0.0, 24.87], [-2.2, 1.29, 26.74], [-4.43, 2.52, 27.54], [-4.41, -2.54, 7.5], [-0.0, 2.54, 8.08], [-6.6, -3.81, 10.09], [-4.4, -2.54, 12.01], [-6.6, -1.27, 12.82], [-4.4, -2.54, 14.72], [-6.6, -1.27, 15.52], [0.0, 0.0, 17.46], [-4.4, -2.54, 19.4], [-6.6, -1.27, 20.21], [-4.4, -2.54, 22.1], [-6.6, -1.27, 22.89], [-0.0, 7.62, 24.87], [-4.38, 5.06, 26.74], [-6.57, -1.29, 27.54], [-0.0, 5.09, 7.5], [-2.2, -1.27, 8.08], [-2.2, 3.82, 10.09], [-6.6, 1.27, 12.01], [-2.2, 6.35, 12.82], [-6.6, 1.27, 14.72], [-2.2, 6.35, 15.52], [-2.2, 3.81, 17.46], [-6.6, 1.27, 19.4], [-2.2, 6.35, 20.21], [-6.6, 1.27, 22.1], [-2.2, -1.27, 22.88], [-2.2, 3.81, 24.85], [-0.03, 5.07, 26.74], [-2.21, -1.24, 27.54], [-4.38, 3.81, 42.9], [-6.58, 3.81, 41.65], [-5.48, -1.91, 40.4], [-4.39, 3.82, 37.74], [-6.59, 3.82, 36.49], [-5.49, -1.9, 35.23], [-4.39, 3.79, 32.63], [-6.59, 3.81, 31.37], [-5.54, -1.89, 30.12], [-4.38, -0.0, 42.9], [-6.58, -0.0, 41.65], [-5.48, 1.9, 40.4], [-4.39, 0.01, 37.74], [-6.59, 0.01, 36.49], [-5.49, 1.91, 35.23], [-4.39, -0.0, 32.63], [-6.6, -0.0, 31.37], [-5.45, 1.93, 30.11], [-1.08, 5.72, 42.9], [-3.28, 5.72, 41.65], [-2.18, -0.0, 40.4], [-1.09, 5.72, 37.74], [-3.29, 5.72, 36.49], [-2.19, 0.0, 35.23], [-1.11, 5.72, 32.63], [-3.29, 5.71, 31.37], [-2.19, -0.05, 30.11], [-1.08, 1.9, 42.9], [-3.28, 1.9, 41.65], [-2.18, 3.81, 40.4], [-1.09, 1.91, 37.74], [-3.29, 1.91, 36.49], [-2.19, 3.82, 35.23], [-1.08, 1.91, 32.63], [-3.29, 1.91, 31.37], [-2.19, 3.81, 30.09]], "relaxed_positions_A": [[-2.21, 1.27, 7.5], [-4.4, 2.54, 8.08], [-4.4, 0.0, 10.09], [-2.2, 1.27, 12.01], [-4.4, 2.54, 12.82], [-2.2, 1.27, 14.72], [-4.4, 2.54, 15.52], [-4.4, 0.0, 17.46], [-2.2, 1.27, 19.4], [-4.4, 2.54, 20.21], [-2.2, 1.27, 22.1], [-4.4, 2.54, 22.91], [-4.4, -0.0, 24.86], [-2.2, 1.29, 26.8], [-4.41, 2.53, 27.55], [-4.41, -2.54, 7.5], [-0.0, 2.54, 8.08], [-6.6, -3.81, 10.09], [-4.4, -2.54, 12.01], [-6.6, -1.27, 12.82], [-4.4, -2.54, 14.72], [-6.6, -1.27, 15.52], [0.0, 0.0, 17.46], [-4.4, -2.54, 19.4], [-6.6, -1.27, 20.21], [-4.4, -2.54, 22.1], [-6.6, -1.27, 22.91], [-0.0, 7.62, 24.87], [-4.38, 5.07, 26.8], [-6.59, -1.27, 27.56], [-0.0, 5.09, 7.5], [-2.2, -1.27, 8.08], [-2.2, 3.82, 10.09], [-6.6, 1.27, 12.01], [-2.2, 6.35, 12.82], [-6.6, 1.27, 14.72], [-2.2, 6.35, 15.52], [-2.2, 3.81, 17.46], [-6.6, 1.27, 19.4], [-2.2, 6.35, 20.21], [-6.6, 1.27, 22.1], [-2.2, -1.27, 22.91], [-2.2, 3.81, 24.84], [-0.02, 5.07, 26.8], [-2.2, -1.26, 27.55], [-4.39, 3.8, 42.81], [-6.59, 3.8, 41.55], [-5.49, -1.92, 40.3], [-4.4, 3.81, 37.65], [-6.6, 3.81, 36.39], [-5.5, -1.91, 35.13], [-4.4, 3.79, 32.62], [-6.59, 3.81, 31.36], [-5.54, -1.88, 30.09], [-4.39, -0.01, 42.81], [-6.59, -0.01, 41.55], [-5.49, 1.9, 40.3], [-4.4, -0.0, 37.65], [-6.6, -0.0, 36.39], [-5.5, 1.9, 35.13], [-4.39, -0.0, 32.63], [-6.6, 0.0, 31.37], [-5.45, 1.93, 30.09], [-1.09, 5.71, 42.81], [-3.29, 5.71, 41.55], [-2.19, -0.01, 40.3], [-1.09, 5.71, 37.65], [-3.3, 5.72, 36.39], [-2.19, -0.0, 35.13], [-1.11, 5.74, 32.62], [-3.29, 5.71, 31.37], [-2.19, -0.05, 30.09], [-1.09, 1.9, 42.81], [-3.29, 1.9, 41.55], [-2.19, 3.8, 40.3], [-1.09, 1.9, 37.65], [-3.3, 1.9, 36.39], [-2.19, 3.81, 35.13], [-1.07, 1.91, 32.62], [-3.29, 1.91, 31.37], [-2.19, 3.81, 30.08]], "largest_force_eV_per_A": 0.017}, "notes_on_the_results": {"warnings": ["The Fermi level has reached r²SCAN's own valence band, whose carriers hold it back, so the barriers are less sure. The edges are read just behind the relaxed atoms.", "PtSe₂ has few states at its Fermi level, which its faces, strain or doping can therefore move, and it's calculated without spin–orbit coupling. On this k-mesh its slab shows a gap of 0.21 eV, within which that level is unsure, and the standard errors allow half of it.", "The calculated cell of PtSe₂ differs in shape from its measured one by over 5%, so the fit and the strains may not be the real crystal's."]}, "run_times": ["structure search with the learned potential PET-MAD and D3 (81 atoms): 222 s on 16 vCPUs (AMD EPYC).", "r²SCAN+rVV10 potentials and edges of a bulk crystal in our DFT code (5 atoms): 5 s on 16 vCPUs (AMD EPYC).", "HSE06 band edges of a bulk crystal in our DFT code (5 atoms): 12 s on 16 vCPUs (AMD EPYC).", "r²SCAN+rVV10 relaxation of a slab in our DFT code, 3 runs (36 to 81 atoms): 47 to 668 s each on 16 vCPUs (Intel Xeon).", "r²SCAN+rVV10 single point of a slab in our DFT code (81 atoms): 549 s on 60 vCPUs (Intel Xeon).", "r²SCAN+rVV10 single point of a slab in our DFT code, 2 runs (36 to 45 atoms): 175 to 212 s each on 16 vCPUs (Intel Xeon)."]}